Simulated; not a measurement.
{"series": "ZrO2 with 2 X on cation sites, in a cell of 32 formula units, as a (111) film at 0% strain", "what_changes": "the element X", "about": "These values are gathered from the members' own records, and the series may have further members that aren't given here. A pair of members is compared in the methods that have both. The methods disagree on it if two put it in opposite orders, each by more than any stated margin, and it's otherwise too close to tell if one is within that margin. Signs are counted likewise. A percentage is null where the mean size is within the margin. Agreement between methods doesn't show that they're right.", "quantities": [{"quantity": "the monoclinic (P2₁/c) phase's energy over that of the polar phase in the film's named orientation, in meV per formula unit", "methods_and_checks": ["DFT, from structures that the learned potential PET-MAD proposed. Each semilocal functional has its own relaxations, and any other method is a single point on those of r²SCAN+rVV10. A film is a bulk cell, strained from its own composition's stress-free polar phase. This phase takes its lowest orientation on that plane in r²SCAN+rVV10, while the polar one that it's set against isn't turned. The other methods mostly keep that orientation, which needn't be their lowest. The nearest checks against measurements follow, for r²SCAN+rVV10. The tetragonal phase's energy over the monoclinic's at 0 K, against the heats of that change in hot HfO2 and ZrO2: 28% too high on 2 values (mark 30%); the change is 98% off. This missed our marks. Whether the dopants with which one lab found a high remanent polarisation (Y, La, Sr, Ba, Nd, Sm and Er) favour polar over monoclinic HfO2, at 6.25%, more than those with a low one (Al, Ga, In, Mg, Co and Ni): 42 of 42 pairs go the right way. This met our marks. The order within either group wasn't tested. Which way HfO2's phases move with more Y, Sr, Ba, Mg or Ce, against experiment: 5 of 6 go the right way. This met our marks. The wrong one is Mg's."], "members": [{"member": "Si", "note": "Its own record lists a doubt. The cell that is listed as the monoclinic phase is strongly distorted, and lies 36% of the way to the tetragonal phase. In LDA, the monoclinic phase relaxed to a structure nearer to the tetragonal phase.", "r²SCAN": 16.6, "PBEsol": 15.8, "HSE06": 5.4}, {"member": "Ge", "note": "Its own record lists a doubt. The cell that is listed as the monoclinic phase is strongly distorted, and lies 34% of the way to the polar phase.", "r²SCAN": 6.2, "PBEsol": 12.7, "LDA": 29.9, "HSE06": -3.1}, {"member": "Ce", "r²SCAN+rVV10": 60.3, "r²SCAN": 61.1, "PBEsol": 55.2, "LDA": 60.2, "HSE06": 65.4}, {"member": "Ti", "note": "Its own record lists a doubt. The cell that is listed as the monoclinic phase is strongly distorted, and lies 36% of the way to the tetragonal phase.", "r²SCAN": 10.8, "PBEsol": 21.3, "LDA": 43.8, "HSE06": -2.6}, {"member": "Sn", "note": "Its own record lists a doubt. The cell that is listed as the monoclinic phase is strongly distorted, and lies 37% of the way to the tetragonal phase.", "r²SCAN": 12.6, "PBEsol": 23.8, "LDA": 45.3, "HSE06": 0.0}]}, {"quantity": "the tetragonal (P4₂/nmc) phase's energy over that of the polar phase in the film's named orientation, in meV per formula unit", "methods_and_checks": ["DFT, from structures that the learned potential PET-MAD proposed. Each semilocal functional has its own relaxations, and any other method is a single point on those of r²SCAN+rVV10. A film is a bulk cell, strained from its own composition's stress-free polar phase. This phase takes its lowest orientation on that plane in r²SCAN+rVV10, while the polar one that it's set against isn't turned. The other methods mostly keep that orientation, which needn't be their lowest. The nearest checks against measurements follow, for r²SCAN+rVV10. The tetragonal phase's energy over the monoclinic's at 0 K, against the heats of that change in hot HfO2 and ZrO2: 28% too high on 2 values (mark 30%); the change is 98% off. This missed our marks. Whether the dopants with which one lab found a high remanent polarisation (Y, La, Sr, Ba, Nd, Sm and Er) favour polar over monoclinic HfO2, at 6.25%, more than those with a low one (Al, Ga, In, Mg, Co and Ni): 42 of 42 pairs go the right way. This met our marks. The order within either group wasn't tested. Which way HfO2's phases move with more Y, Sr, Ba, Mg or Ce, against experiment: 5 of 6 go the right way. This met our marks. The wrong one is Mg's."], "members": [{"member": "Si", "r²SCAN": -29.9, "PBEsol": -27.2, "LDA": -44.3, "HSE06": -26.1}, {"member": "Ge", "r²SCAN+rVV10": -17.0, "r²SCAN": -12.3, "PBEsol": -12.7, "LDA": -28.4, "HSE06": -10.9}, {"member": "Ce", "r²SCAN+rVV10": 17.5, "r²SCAN": 21.8, "PBEsol": 15.7, "LDA": -0.7, "HSE06": 23.5}, {"member": "Ti", "r²SCAN": 18.7, "PBEsol": 18.9, "LDA": 11.1, "HSE06": 17.3}, {"member": "Sn", "r²SCAN+rVV10": 26.1, "r²SCAN": 28.3, "PBEsol": 24.7, "LDA": 11.6, "HSE06": 28.8}]}, {"quantity": "the best-oriented polar phase's energy over that of the polar phase in the film's named orientation, in meV per formula unit", "methods_and_checks": ["DFT, from structures that the learned potential PET-MAD proposed. Each semilocal functional has its own relaxations, and any other method is a single point on those of r²SCAN+rVV10. A film is a bulk cell, strained from its own composition's stress-free polar phase. This phase takes its lowest orientation on that plane in r²SCAN+rVV10, while the polar one that it's set against isn't turned. The other methods mostly keep that orientation, which needn't be their lowest. The nearest checks against measurements follow, for r²SCAN+rVV10. The tetragonal phase's energy over the monoclinic's at 0 K, against the heats of that change in hot HfO2 and ZrO2: 28% too high on 2 values (mark 30%); the change is 98% off. This missed our marks. Whether the dopants with which one lab found a high remanent polarisation (Y, La, Sr, Ba, Nd, Sm and Er) favour polar over monoclinic HfO2, at 6.25%, more than those with a low one (Al, Ga, In, Mg, Co and Ni): 42 of 42 pairs go the right way. This met our marks. The order within either group wasn't tested. Which way HfO2's phases move with more Y, Sr, Ba, Mg or Ce, against experiment: 5 of 6 go the right way. This met our marks. The wrong one is Mg's."], "members": [{"member": "Si", "r²SCAN+rVV10": 0.0, "r²SCAN": 0.0, "PBEsol": 0.0, "LDA": 0.0, "HSE06": 0.0}, {"member": "Ge", "r²SCAN+rVV10": 0.0, "r²SCAN": 0.0, "PBEsol": 0.0, "LDA": 0.0, "HSE06": 0.0}, {"member": "Ce", "r²SCAN+rVV10": 0.0, "r²SCAN": 0.0, "PBEsol": 0.0, "LDA": 0.0, "HSE06": 0.0}, {"member": "Ti", "r²SCAN+rVV10": 0.0, "r²SCAN": 0.0, "PBEsol": 0.0, "LDA": 0.0, "HSE06": 0.0}, {"member": "Sn", "r²SCAN+rVV10": 0.0, "r²SCAN": 0.0, "PBEsol": 0.0, "LDA": 0.0, "HSE06": 0.0}], "agreement": {"margin": 2.0, "all methods": {"on_each_member's_sign": {"agree": 0, "disagree": 0, "too_close_to_tell": 5}, "on_each_pair's_order": {"agree": 0, "disagree": 0, "too_close_to_tell": 10}}, "r²SCAN against r²SCAN+rVV10": {"on_each_member's_sign": {"agree": 0, "disagree": 0, "too_close_to_tell": 5}, "on_each_pair's_order": {"agree": 0, "disagree": 0, "too_close_to_tell": 10}, "mean_difference": 0.0, "mean_absolute_difference_as_percent_of_the_mean_size": null, "mean_absolute_difference_in_changes_between_members_as_percent_of_their_mean_size": null}, "PBEsol against r²SCAN+rVV10": {"on_each_member's_sign": {"agree": 0, "disagree": 0, "too_close_to_tell": 5}, "on_each_pair's_order": {"agree": 0, "disagree": 0, "too_close_to_tell": 10}, "mean_difference": 0.0, "mean_absolute_difference_as_percent_of_the_mean_size": null, "mean_absolute_difference_in_changes_between_members_as_percent_of_their_mean_size": null}, "LDA against r²SCAN+rVV10": {"on_each_member's_sign": {"agree": 0, "disagree": 0, "too_close_to_tell": 5}, "on_each_pair's_order": {"agree": 0, "disagree": 0, "too_close_to_tell": 10}, "mean_difference": 0.0, "mean_absolute_difference_as_percent_of_the_mean_size": null, "mean_absolute_difference_in_changes_between_members_as_percent_of_their_mean_size": null}, "HSE06 against r²SCAN+rVV10": {"on_each_member's_sign": {"agree": 0, "disagree": 0, "too_close_to_tell": 5}, "on_each_pair's_order": {"agree": 0, "disagree": 0, "too_close_to_tell": 10}, "mean_difference": 0.0, "mean_absolute_difference_as_percent_of_the_mean_size": null, "mean_absolute_difference_in_changes_between_members_as_percent_of_their_mean_size": null}}}, {"quantity": "the polar phase's gap, in eV", "methods_and_checks": ["DFT, from structures that the learned potential PET-MAD proposed. Each semilocal functional has its own relaxations, and any other method is a single point on those of r²SCAN+rVV10. A film is a bulk cell, strained from its own composition's stress-free polar phase. The gap counts a defect's level. The nearest checks against measurements follow. The HSE06 gap, against a film of Hf0.5Zr0.5O2: 6% too high on 1 value (mark 10%). This met our marks."], "members": [{"member": "Si", "r²SCAN+rVV10": 4.28, "r²SCAN": 4.31, "PBEsol": 3.77, "LDA": 3.76, "HSE06": 5.42}, {"member": "Ge", "r²SCAN+rVV10": 4.32, "r²SCAN": 4.35, "PBEsol": 3.68, "LDA": 3.69, "HSE06": 5.45}, {"member": "Ce", "r²SCAN+rVV10": 2.36, "r²SCAN": 2.32, "PBEsol": 2.08, "LDA": 2.15, "HSE06": 3.97}, {"member": "Ti", "r²SCAN+rVV10": 3.42, "r²SCAN": 3.44, "PBEsol": 3.04, "LDA": 3.05, "HSE06": 4.69}, {"member": "Sn", "r²SCAN+rVV10": 4.21, "r²SCAN": 4.21, "PBEsol": 3.56, "LDA": 3.61, "HSE06": 5.3}], "agreement": {"margin": 0.03, "all methods": {"on_each_member's_sign": {"agree": 5, "disagree": 0}, "on_each_pair's_order": {"agree": 9, "disagree": 1}}, "r²SCAN against r²SCAN+rVV10": {"on_each_member's_sign": {"agree": 5, "disagree": 0}, "on_each_pair's_order": {"agree": 10, "disagree": 0}, "mean_difference": 0.008, "mean_absolute_difference_as_percent_of_the_mean_size": 0.6, "mean_absolute_difference_in_changes_between_members_as_percent_of_their_mean_size": 3.6}, "PBEsol against r²SCAN+rVV10": {"on_each_member's_sign": {"agree": 5, "disagree": 0}, "on_each_pair's_order": {"agree": 9, "disagree": 1}, "mean_difference": -0.492, "mean_absolute_difference_as_percent_of_the_mean_size": 13.2, "mean_absolute_difference_in_changes_between_members_as_percent_of_their_mean_size": 20.9}, "LDA against r²SCAN+rVV10": {"on_each_member's_sign": {"agree": 5, "disagree": 0}, "on_each_pair's_order": {"agree": 9, "disagree": 1}, "mean_difference": -0.466, "mean_absolute_difference_as_percent_of_the_mean_size": 12.5, "mean_absolute_difference_in_changes_between_members_as_percent_of_their_mean_size": 22.4}, "HSE06 against r²SCAN+rVV10": {"on_each_member's_sign": {"agree": 5, "disagree": 0}, "on_each_pair's_order": {"agree": 9, "disagree": 0, "too_close_to_tell": 1}, "mean_difference": 1.25, "mean_absolute_difference_as_percent_of_the_mean_size": 33.6, "mean_absolute_difference_in_changes_between_members_as_percent_of_their_mean_size": 24.7}}}, {"quantity": "the barrier to uniform reversal by the tetragonal structure, in meV per formula unit", "methods_and_checks": ["DFT, from structures that the learned potential PET-MAD proposed. Each semilocal functional has its own relaxations, and any other method is a single point on those of r²SCAN+rVV10. A film is a bulk cell, strained from its own composition's stress-free polar phase. A barrier is its top over the starting state, so it leaves out the larger climb from any lower structure on the way. Barriers have no measured values. The nearest checks against measurements follow, for r²SCAN+rVV10. The steepest slope of a uniform reversal's energy against its polarisation, on the route where it's least, against the coercive fields along c of (111) HfO2 films with Ce, Y or Zr: 7.7 times as large on 5 values (mark 50%). This missed our marks. Films switch by nuclei and moving walls."], "members": [{"member": "Si", "note": "No value, as the reversed state relaxed to a structure nearer to the tetragonal phase."}, {"member": "Ge", "r²SCAN+rVV10": 19.2, "r²SCAN": 17.6, "PBEsol": 20.8, "LDA": 20.6, "HSE06": 17.3}, {"member": "Ce", "r²SCAN+rVV10": 34.0, "r²SCAN": 33.1, "PBEsol": 32.3, "LDA": 29.0, "HSE06": 32.5}, {"member": "Ti", "r²SCAN+rVV10": 37.0, "r²SCAN": 35.7, "PBEsol": 37.4, "LDA": 37.5, "HSE06": 34.4}, {"member": "Sn", "r²SCAN+rVV10": 39.4, "r²SCAN": 38.3, "PBEsol": 37.6, "LDA": 36.5, "HSE06": 37.6}], "agreement": {"margin": 2.0, "all methods": {"on_each_member's_sign": {"agree": 4, "disagree": 0}, "on_each_pair's_order": {"agree": 4, "disagree": 0, "too_close_to_tell": 2}}, "r²SCAN against r²SCAN+rVV10": {"on_each_member's_sign": {"agree": 4, "disagree": 0}, "on_each_pair's_order": {"agree": 6, "disagree": 0}, "mean_difference": -1.22, "mean_absolute_difference_as_percent_of_the_mean_size": 3.8, "mean_absolute_difference_in_changes_between_members_as_percent_of_their_mean_size": 3.6}, "PBEsol against r²SCAN+rVV10": {"on_each_member's_sign": {"agree": 4, "disagree": 0}, "on_each_pair's_order": {"agree": 5, "disagree": 0, "too_close_to_tell": 1}, "mean_difference": -0.375, "mean_absolute_difference_as_percent_of_the_mean_size": 4.2, "mean_absolute_difference_in_changes_between_members_as_percent_of_their_mean_size": 19.3}, "LDA against r²SCAN+rVV10": {"on_each_member's_sign": {"agree": 4, "disagree": 0}, "on_each_pair's_order": {"agree": 5, "disagree": 0, "too_close_to_tell": 1}, "mean_difference": -1.5, "mean_absolute_difference_as_percent_of_the_mean_size": 7.6, "mean_absolute_difference_in_changes_between_members_as_percent_of_their_mean_size": 35.5}, "HSE06 against r²SCAN+rVV10": {"on_each_member's_sign": {"agree": 4, "disagree": 0}, "on_each_pair's_order": {"agree": 5, "disagree": 0, "too_close_to_tell": 1}, "mean_difference": -1.95, "mean_absolute_difference_as_percent_of_the_mean_size": 6.0, "mean_absolute_difference_in_changes_between_members_as_percent_of_their_mean_size": 5.3}}}, {"quantity": "the barrier to uniform reversal across the cation planes, in meV per formula unit", "methods_and_checks": ["DFT, from structures that the learned potential PET-MAD proposed. Each semilocal functional has its own relaxations, and any other method is a single point on those of r²SCAN+rVV10. A film is a bulk cell, strained from its own composition's stress-free polar phase. A barrier is its top over the starting state, so it leaves out the larger climb from any lower structure on the way. Barriers have no measured values. The nearest checks against measurements follow, for r²SCAN+rVV10. The steepest slope of a uniform reversal's energy against its polarisation, on the route where it's least, against the coercive fields along c of (111) HfO2 films with Ce, Y or Zr: 7.7 times as large on 5 values (mark 50%). This missed our marks. Films switch by nuclei and moving walls."], "members": [{"member": "Si", "r²SCAN+rVV10": 172.3, "r²SCAN": 184.2, "PBEsol": 173.0, "LDA": 165.3, "HSE06": 202.0}, {"member": "Ge", "r²SCAN+rVV10": 150.6, "r²SCAN": 168.2, "PBEsol": 149.1, "LDA": 142.4, "HSE06": 190.6}, {"member": "Ce", "r²SCAN+rVV10": 132.7, "r²SCAN": 144.8, "PBEsol": 137.6, "LDA": 137.2, "HSE06": 165.1}, {"member": "Ti", "r²SCAN+rVV10": 121.0, "r²SCAN": 134.9, "PBEsol": 124.6, "LDA": 122.0, "HSE06": 153.4}, {"member": "Sn", "r²SCAN+rVV10": 133.5, "r²SCAN": 147.2, "PBEsol": 138.3, "LDA": 136.0, "HSE06": 167.2}], "agreement": {"margin": 2.0, "all methods": {"on_each_member's_sign": {"agree": 5, "disagree": 0}, "on_each_pair's_order": {"agree": 9, "disagree": 0, "too_close_to_tell": 1}}, "r²SCAN against r²SCAN+rVV10": {"on_each_member's_sign": {"agree": 5, "disagree": 0}, "on_each_pair's_order": {"agree": 9, "disagree": 0, "too_close_to_tell": 1}, "mean_difference": 13.8, "mean_absolute_difference_as_percent_of_the_mean_size": 9.7, "mean_absolute_difference_in_changes_between_members_as_percent_of_their_mean_size": 11.0}, "PBEsol against r²SCAN+rVV10": {"on_each_member's_sign": {"agree": 5, "disagree": 0}, "on_each_pair's_order": {"agree": 9, "disagree": 0, "too_close_to_tell": 1}, "mean_difference": 2.5, "mean_absolute_difference_as_percent_of_the_mean_size": 2.2, "mean_absolute_difference_in_changes_between_members_as_percent_of_their_mean_size": 14.0}, "LDA against r²SCAN+rVV10": {"on_each_member's_sign": {"agree": 5, "disagree": 0}, "on_each_pair's_order": {"agree": 9, "disagree": 0, "too_close_to_tell": 1}, "mean_difference": -1.44, "mean_absolute_difference_as_percent_of_the_mean_size": 3.3, "mean_absolute_difference_in_changes_between_members_as_percent_of_their_mean_size": 29.0}, "HSE06 against r²SCAN+rVV10": {"on_each_member's_sign": {"agree": 5, "disagree": 0}, "on_each_pair's_order": {"agree": 9, "disagree": 0, "too_close_to_tell": 1}, "mean_difference": 33.6, "mean_absolute_difference_as_percent_of_the_mean_size": 23.7, "mean_absolute_difference_in_changes_between_members_as_percent_of_their_mean_size": 18.2}}}, {"quantity": "the barrier on the lowest free path found, in meV per formula unit", "methods_and_checks": ["DFT, from structures that the learned potential PET-MAD proposed. Each semilocal functional has its own relaxations, and any other method is a single point on those of r²SCAN+rVV10. A film is a bulk cell, strained from its own composition's stress-free polar phase. A barrier is its top over the starting state, so it leaves out the larger climb from any lower structure on the way. On a free path the rows of atoms needn't reverse in step, so its barrier depends on the cell's size. The main method is r²SCAN+rVV10. The other methods have only the saddle that is highest in the main one. Barriers have no measured values. The nearest checks against measurements follow, for r²SCAN+rVV10. The steepest slope of a uniform reversal's energy against its polarisation, on the route where it's least, against the coercive fields along c of (111) HfO2 films with Ce, Y or Zr: 7.7 times as large on 5 values (mark 50%). This missed our marks. Films switch by nuclei and moving walls."], "members": [{"member": "Si", "note": "Not every route had a reversed state to search towards. Its own record lists a doubt. In r²SCAN no saddle was found near the free path's top, so it has no value there. In PET-MAD the free path passes through a structure 31 meV per formula unit below both polar states. The barrier that is given counts from the start, and the climb out of that structure is larger.", "r²SCAN+rVV10": 4.5, "PBEsol": 7.5, "LDA": 5.8, "HSE06": 5.4}, {"member": "Ge", "note": "Its own record lists a doubt. In PET-MAD the free path passes through a structure 12 meV per formula unit below both polar states. The barrier that is given counts from the start, and the climb out of that structure is larger.", "r²SCAN+rVV10": 6.2, "r²SCAN": 5.9, "PBEsol": 9.2, "LDA": 7.1, "HSE06": 5.9}, {"member": "Ce", "r²SCAN+rVV10": 30.8, "r²SCAN": 30.5, "PBEsol": 29.4, "LDA": 25.3, "HSE06": 30.7}, {"member": "Ti", "r²SCAN+rVV10": 30.2, "r²SCAN": 27.2, "PBEsol": 31.6, "LDA": 32.3, "HSE06": 25.4}, {"member": "Sn", "r²SCAN": 33.4, "PBEsol": 35.3, "LDA": 34.4, "HSE06": 32.0}]}, {"quantity": "the polarisation that reverses by the tetragonal structure, in μC/cm²", "methods_and_checks": ["DFT, from structures that the learned potential PET-MAD proposed. Each semilocal functional has its own relaxations, and any other method is a single point on those of r²SCAN+rVV10. A film is a bulk cell, strained from its own composition's stress-free polar phase. The nearest checks against measurements follow, for r²SCAN+rVV10. The polarisation by the tetragonal route, against spontaneous ones inferred from Y-doped HfO2 films: 12% off on 3 values (mark 20%). This met our marks. That polarisation, against √3 times the remanent one of (111) HfO2 films with Ce, Y or Zr: 2.1 times as large on 5 values (mark 20%); the changes are 46% off; 2 of 2 go the right way. This missed our marks. A remanent value counts only the part of a film that is polar and switches."], "members": [{"member": "Si", "note": "No value, as the reversed state relaxed to a structure nearer to the tetragonal phase."}, {"member": "Ge", "r²SCAN+rVV10": 43.6, "r²SCAN": 40.6, "PBEsol": 45.2, "LDA": 48.1}, {"member": "Ce", "r²SCAN+rVV10": 50.9, "r²SCAN": 48.8, "PBEsol": 51.5, "LDA": 53.2}, {"member": "Ti", "r²SCAN+rVV10": 52.8, "r²SCAN": 49.3, "PBEsol": 53.9, "LDA": 56.9}, {"member": "Sn", "r²SCAN+rVV10": 51.7, "r²SCAN": 48.8, "PBEsol": 52.5, "LDA": 55.0}], "agreement": {"margin": 0.3, "all methods": {"on_each_member's_sign": {"agree": 4, "disagree": 0}, "on_each_pair's_order": {"agree": 5, "disagree": 0, "too_close_to_tell": 1}}, "r²SCAN against r²SCAN+rVV10": {"on_each_member's_sign": {"agree": 4, "disagree": 0}, "on_each_pair's_order": {"agree": 5, "disagree": 0, "too_close_to_tell": 1}, "mean_difference": -2.88, "mean_absolute_difference_as_percent_of_the_mean_size": 5.8, "mean_absolute_difference_in_changes_between_members_as_percent_of_their_mean_size": 15.1}, "PBEsol against r²SCAN+rVV10": {"on_each_member's_sign": {"agree": 4, "disagree": 0}, "on_each_pair's_order": {"agree": 6, "disagree": 0}, "mean_difference": 1.03, "mean_absolute_difference_as_percent_of_the_mean_size": 2.1, "mean_absolute_difference_in_changes_between_members_as_percent_of_their_mean_size": 11.6}, "LDA against r²SCAN+rVV10": {"on_each_member's_sign": {"agree": 4, "disagree": 0}, "on_each_pair's_order": {"agree": 6, "disagree": 0}, "mean_difference": 3.55, "mean_absolute_difference_as_percent_of_the_mean_size": 7.1, "mean_absolute_difference_in_changes_between_members_as_percent_of_their_mean_size": 26.1}}}, {"quantity": "the polarisation that reverses across the cation planes, in μC/cm²", "methods_and_checks": ["DFT, from structures that the learned potential PET-MAD proposed. Each semilocal functional has its own relaxations, and any other method is a single point on those of r²SCAN+rVV10. A film is a bulk cell, strained from its own composition's stress-free polar phase. The nearest checks against measurements follow, for r²SCAN+rVV10. The polarisation by the tetragonal route, against spontaneous ones inferred from Y-doped HfO2 films: 12% off on 3 values (mark 20%). This met our marks. That polarisation, against √3 times the remanent one of (111) HfO2 films with Ce, Y or Zr: 2.1 times as large on 5 values (mark 20%); the changes are 46% off; 2 of 2 go the right way. This missed our marks. A remanent value counts only the part of a film that is polar and switches."], "members": [{"member": "Si", "r²SCAN+rVV10": 79.6, "r²SCAN": 81.0, "PBEsol": 78.7, "LDA": 78.4}, {"member": "Ge", "r²SCAN+rVV10": 77.0, "r²SCAN": 79.1, "PBEsol": 75.9, "LDA": 75.2}, {"member": "Ce", "r²SCAN+rVV10": 68.2, "r²SCAN": 69.7, "PBEsol": 68.2, "LDA": 68.3}, {"member": "Ti", "r²SCAN+rVV10": 68.3, "r²SCAN": 71.1, "PBEsol": 67.8, "LDA": 66.6}, {"member": "Sn", "r²SCAN+rVV10": 68.6, "r²SCAN": 70.9, "PBEsol": 68.3, "LDA": 67.6}], "agreement": {"margin": 0.3, "all methods": {"on_each_member's_sign": {"agree": 5, "disagree": 0}, "on_each_pair's_order": {"agree": 7, "disagree": 2, "too_close_to_tell": 1}}, "r²SCAN against r²SCAN+rVV10": {"on_each_member's_sign": {"agree": 5, "disagree": 0}, "on_each_pair's_order": {"agree": 8, "disagree": 0, "too_close_to_tell": 2}, "mean_difference": 2.02, "mean_absolute_difference_as_percent_of_the_mean_size": 2.8, "mean_absolute_difference_in_changes_between_members_as_percent_of_their_mean_size": 11.4}, "PBEsol against r²SCAN+rVV10": {"on_each_member's_sign": {"agree": 5, "disagree": 0}, "on_each_pair's_order": {"agree": 7, "disagree": 0, "too_close_to_tell": 3}, "mean_difference": -0.56, "mean_absolute_difference_as_percent_of_the_mean_size": 0.8, "mean_absolute_difference_in_changes_between_members_as_percent_of_their_mean_size": 8.9}, "LDA against r²SCAN+rVV10": {"on_each_member's_sign": {"agree": 5, "disagree": 0}, "on_each_pair's_order": {"agree": 7, "disagree": 1, "too_close_to_tell": 2}, "mean_difference": -1.12, "mean_absolute_difference_as_percent_of_the_mean_size": 1.6, "mean_absolute_difference_in_changes_between_members_as_percent_of_their_mean_size": 14.3}}}]}